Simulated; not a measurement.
{"formula": "C10H18BF3NO3PS", "space_group": "P-1", "property": "relaxed structure and formation energy", "method": {"name": "r²SCAN+rVV10", "program": "dft", "known_error": "On molecular and organic crystals with hydrogen in our tests, none with a Hubbard U, it put 14 formation energies 0.1 eV per atom below their measured enthalpies, and made volumes 5% too small, on average. Its competing phases and elements may have used any of our builds. Put on one zero, their energies agreed within 0.13 meV per atom in nine of ten, but about one magnetic run in fifty ended in another state."}, "notes": ["The hull is built from a list of measured and predicted phases of these elements, in the same method. Most of those were relaxed by a learned potential and then loosely by DFT, which in a few left the potential's cell as it was.", "The formation energy leaves out zero-point energy, which matters with so much hydrogen.", "The cohesive energy is relative to free atoms, and not to free molecules.", "An organic compound can lie far above the hull and still keep, since its bonds change only over high barriers.", "The groups are judged by their atoms' distances, and leave out bonds to metals.", "A label such as C1 counts that element's sites, in the structure's order.", "Our list of phases has no other structure of this formula, so none was compared.", "In a crystal of molecules, the gap in r²SCAN+rVV10 was typically 35 to 45% narrower than by G₀W₀ in our tests."], "structure": {"cell": {"a": 8.01, "b": 8.661, "c": 11.388, "alpha": 107.71, "beta": 105.78, "gamma": 90.49}, "sites": [["C", "2i", 0.016, 0.3346, 0.1163], ["C", "2i", 0.1334, 0.8806, 0.3678], ["C", "2i", 0.1384, 0.047, 0.4152], ["C", "2i", 0.2217, 0.7917, 0.4463], ["C", "2i", 0.2155, 0.3096, 0.5756], ["C", "2i", 0.3186, 0.8697, 0.572], ["C", "2i", 0.3098, 0.2399, 0.9047], ["C", "2i", 0.3415, 0.3963, 0.5329], ["C", "2i", 0.4086, 0.6591, 0.1718], ["C", "2i", 0.4235, 0.9781, 0.1384], ["H", "2i", 0.0565, 0.8194, 0.2694], ["H", "2i", 0.0668, 0.1165, 0.3568], ["H", "2i", 0.0827, 0.3307, 0.5323], ["H", "2i", 0.2088, 0.6594, 0.4062], ["H", "2i", 0.2189, 0.141, 0.8971], ["H", "2i", 0.2396, 0.3566, 0.6796], ["H", "2i", 0.2403, 0.3378, 0.8783], ["H", "2i", 0.3113, 0.3542, 0.4281], ["H", "2i", 0.328, 0.5265, 0.5643], ["H", "2i", 0.3182, 0.6914, 0.2294], ["H", "2i", 0.3365, 0.6162, 0.0698], ["H", "2i", 0.3835, 0.7955, 0.6287], ["H", "2i", 0.332, 0.0189, 0.1944], ["H", "2i", 0.3511, 0.9211, 0.0375], ["H", "2i", 0.3954, 0.2886, 1.0031], ["H", "2i", 0.4762, 0.3764, 0.5735], ["H", "2i", 0.4844, 0.5634, 0.1962], ["H", "2i", 0.4903, 0.9177, 0.8519], ["B", "2i", 0.3224, 0.0507, 0.6234], ["P", "2i", 0.4469, 0.1653, 0.8019], ["O", "2i", 0.0445, 0.6132, 0.6641], ["O", "2i", 0.1548, 0.8772, 0.8297], ["O", "2i", 0.2925, 0.6331, 0.8526], ["N", "2i", 0.2273, 0.1324, 0.5383], ["S", "2i", 0.1363, 0.701, 0.7968], ["F", "2i", 0.0427, 0.7481, 0.0099], ["F", "2i", 0.037, 0.4937, 0.1293], ["F", "2i", 0.1735, 0.2888, 0.1622]], "relaxed_in": "r²SCAN+rVV10", "before_relaxation": {"source": "a measured one from the Crystallography Open Database", "space_group": "P-1", "cell": {"a": 8.321, "b": 8.759, "c": 11.616, "alpha": 108.03, "beta": 106.34, "gamma": 90.36}, "sites": [["C", "2i", 0.0165, 0.3163, 0.1111], ["C", "2i", 0.131, 0.885, 0.3666], ["C", "2i", 0.1363, 0.0482, 0.413], ["C", "2i", 0.2152, 0.7964, 0.4431], ["C", "2i", 0.2158, 0.3108, 0.5717], ["C", "2i", 0.3074, 0.873, 0.5665], ["C", "2i", 0.3095, 0.2344, 0.8966], ["C", "2i", 0.3366, 0.3929, 0.5282], ["C", "2i", 0.4207, 0.6639, 0.1787], ["C", "2i", 0.435, 0.9787, 0.1492], ["H", "2i", 0.07, 0.835, 0.287], ["H", "2i", 0.082, 0.113, 0.365], ["H", "2i", 0.105, 0.33, 0.537], ["H", "2i", 0.202, 0.677, 0.408], ["H", "2i", 0.233, 0.153, 0.886], ["H", "2i", 0.239, 0.35, 0.663], ["H", "2i", 0.249, 0.311, 0.873], ["H", "2i", 0.313, 0.356, 0.438], ["H", "2i", 0.329, 0.506, 0.558], ["H", "2i", 0.347, 0.692, 0.231], ["H", "2i", 0.352, 0.632, 0.095], ["H", "2i", 0.359, 0.806, 0.616], ["H", "2i", 0.361, 0.015, 0.199], ["H", "2i", 0.372, 0.932, 0.065], ["H", "2i", 0.386, 0.275, 0.986], ["H", "2i", 0.451, 0.373, 0.56], ["H", "2i", 0.481, 0.582, 0.195], ["H", "2i", 0.491, 0.926, 0.845], ["B", "2i", 0.3144, 0.0523, 0.6179], ["P", "2i", 0.4394, 0.1639, 0.7945], ["O", "2i", 0.043, 0.6148, 0.6759], ["O", "2i", 0.1688, 0.8684, 0.8361], ["O", "2i", 0.2727, 0.6212, 0.8613], ["N", "2i", 0.2242, 0.1334, 0.5353], ["S", "2i", 0.1339, 0.6978, 0.8056], ["F", "2i", 0.0446, 0.7573, 0.013], ["F", "2i", 0.0588, 0.4713, 0.1285], ["F", "2i", 0.1564, 0.2548, 0.1532]]}}, "values": {"formation_energy_eV_per_atom": -0.487, "energy_above_hull_meV_per_atom": 293, "cohesive_energy_eV_per_atom": 4.38, "band_gap_eV": 3.69, "gap_is_direct": false, "least_direct_gap_eV": 3.71, "density_g_per_cm3": 1.53, "volume_Å3_per_atom": 9.48, "magnetic_order": "none", "covalent_groups_of_non_metals_per_formula_unit": {"CF3O3S": 1, "C9H18BNP": 1}, "dimensions_of_bonding": 0, "is_polar": false, "nearest_neighbours_Å": {"C–H": 1.08, "C–F": 1.34, "C–N": 1.35, "B–N": 1.43, "O–S": 1.45, "C–P": 1.8}, "neighbours": {"C1": "3 F at 1.34 Å and 1 S at 1.84 Å", "C2 and C4": "1 H at 1.08 to 1.09 Å and 2 C at 1.37 to 1.41 Å (C–C–C 121°)", "C3": "1 H at 1.08 Å, 1 N at 1.35 Å and 1 C at 1.37 Å (N–C–C 122°)", "C5": "2 H at 1.09 Å (107° apart), 1 N at 1.47 Å and 1 C at 1.52 Å (N–C–C 112°)", "C6": "1 H at 1.08 Å, 1 C at 1.38 Å and 1 B at 1.49 Å (C–C–B 118°)", "C7, C9 and C10": "3 H at 1.09 Å and 1 P at 1.80 Å", "C8": "3 H at 1.09 Å and 1 C at 1.52 Å", "H1, H2, H3, H4, H5, H6, H7, H8, H9, H10, H11, H12, H13, H14, H15, H16, H17 and H18": "1 C at 1.08 to 1.09 Å", "B": "1 N at 1.43 Å, 1 C at 1.49 Å (N–B–C 118°) and 1 P at 1.94 Å", "P": "3 C at 1.80 Å and 1 B at 1.94 Å", "O1, O2 and O3": "1 S at 1.45 to 1.46 Å", "N": "2 C at 1.35 and 1.47 Å and 1 B at 1.43 Å", "S": "3 O (2 at 1.45 and 1 at 1.46 Å) and 1 C at 1.84 Å", "F1, F2 and F3": "1 C at 1.34 Å"}, "lowest_mixture_of_other_formulas": [{"formula": "CH4", "space_group": "I-43m", "share_of_atoms": 0.433, "formation_energy_eV_per_atom": -0.258, "structure_is_from": "the Materials Project"}, {"formula": "C", "share_of_atoms": 0.176}, {"formula": "NH4BF4", "space_group": "Pnma", "share_of_atoms": 0.175, "formation_energy_eV_per_atom": -1.911, "structure_is_from": "the Materials Project"}, {"formula": "NH4HPO3F", "space_group": "P-1", "share_of_atoms": 0.097, "formation_energy_eV_per_atom": -1.442, "structure_is_from": "the Materials Project"}, {"formula": "BPO4", "space_group": "I-4", "share_of_atoms": 0.053, "formation_energy_eV_per_atom": -2.519, "structure_is_from": "the Materials Project"}, {"formula": "H3PO4", "space_group": "P2_1/c", "share_of_atoms": 0.035, "formation_energy_eV_per_atom": -1.641, "structure_is_from": "the Materials Project"}, {"formula": "P2S7", "space_group": "P-1", "share_of_atoms": 0.02, "formation_energy_eV_per_atom": -0.174, "structure_is_from": "the Materials Project"}, {"formula": "S", "share_of_atoms": 0.011}], "energy_above_that_mixture_meV_per_atom": 293}, "measured": ["Measured at 173 K: a = 8.321 Å, b = 8.759 Å, c = 11.616 Å, α = 108.03°, β = 106.34° and γ = 90.36° (Marwitz et al., Organometallics, 2011; COD 4064018). The relaxed volume is 6.2% smaller. In the measured cell, the relaxed fractional coordinates put the farthest atom 0.30 Å from its measured place."], "notes_on_the_results": {"notes": ["DFT reaches this structure both by itself and after a learned potential has taken the relaxation's first steps. No distortion of lower symmetry was looked for, except any that an order of spins or orbitals brings, so the crystal may be unstable against one.", "Its volume ends 6% smaller than in the measured structure from which it began. The calculation leaves out thermal and zero-point expansion.", "The strongest bonds, judged by their lengths, form separate C₉H₁₈BPN and CF₃SO₃ groups, and the shortest contact between those is H–O at 2.18 Å. Between atoms other than H it is F–F at 2.88 Å.", "The formation energy is relative to graphite, H₂ molecules, α-rhombohedral B, black P (measured enthalpies usually start from red P or else from white P, which lies higher), O₂ molecules, N₂ molecules, orthorhombic S₈ and F₂ molecules.", "No moments survive from a start with parallel spins.", "The band gap is indirect, from the zone-boundary point k = (0.5, 0, −0.5) to the zone-boundary point k = (0, 0, 0.5). The least direct gap lies at the zone-boundary point k = (0, 0, 0.5). Here k is in the reciprocal axes of the conventional cell."]}, "run_times": {"relaxation_and_ground_state": ["The learned potential PET-MAD, first guess at the structure, which DFT may not use (76 atoms): 39 s on 4 vCPUs (Intel Xeon).", "r²SCAN+rVV10 single point, 2 runs (76 atoms, 18 k-points, spin-polarised): 21 to 23 s each on 16 vCPUs (AMD EPYC).", "r²SCAN+rVV10 relaxation, 4 runs (76 atoms): from 22 s (12 k-points, 6 steps) to 67 s (18 k-points, 13 steps) on 16 vCPUs, summing to 2.8 min.", "r²SCAN+rVV10 single point with band energies, 2 runs (76 atoms, 18 k-points): 27 s (bands at 45 k-points) and 61 s (bands at 93 k-points) on 16 vCPUs.", "Together these used 83 vCPU-minutes."]}}